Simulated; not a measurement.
{"series": "The ions of WO₂₋ₙSₙ, in the gas", "what_changes": "the number of O ligands that S replaces, n", "about": "These values are gathered from the members' own records, and the series may have further members that aren't given here. A pair of members is compared in the methods that have both. The methods disagree on it if two put it in opposite orders, each by more than any stated margin, and it's otherwise too close to tell if one is within that margin. Signs are counted likewise. A percentage is null where the mean size is within the margin. Agreement between methods doesn't show that they're right.", "quantities": [{"quantity": "the vertical ionisation energy, in eV", "methods_and_checks": ["Single points in PySCF, in a triple-zeta basis with diffuse functions (quadruple zeta for CCSD(T)), on ωB97X-D3(BJ) structures, with a shared spin–orbit shift and, unless the value is vertical, zero-point energy. A member may never have been made. The check that follows covers only the members that are marked as within it. On 24 measured vertical ionisation energies of transition metals' compounds (d⁰ and d¹⁰ halides and oxides, metallocenes and two carbonyls), ωB97M-V is off by a mean of 0.22 eV (2.3%), which passes the limit of 5% that was set beforehand, as do its trends."], "members": [{"member": "WO2", "note": "In ωB97M-V, WO2 is a mixture of spins (⟨S²⟩ is 0.44, against 0.00 for a pure singlet), and no energy is corrected for that.", "ωB97M-V": 8.89, "PBE0-D3(BJ)": 8.78, "r²SCAN-D4": 8.73, "B2GP-PLYP-D3(BJ)": 8.66, "CCSD(T)": 8.68}, {"member": "WOS", "note": "The methods disagree on the spin of WOS: the triplet is lower in PBE0-D3(BJ), by up to 0.05 eV. The relaxed WOS is taken as the singlet in every method. In the reference determinant of B2GP-PLYP-D3(BJ), WOS⁺ at the neutral's structure is a mixture of spins (⟨S²⟩ is 1.15, against 0.75 for a pure doublet), which makes B2GP-PLYP-D3(BJ) less sure. Its own record has more doubts.", "ωB97M-V": 8.46, "PBE0-D3(BJ)": 8.36, "r²SCAN-D4": 8.37, "B2GP-PLYP-D3(BJ)": 8.44, "CCSD(T)": 8.24}, {"member": "WS2", "note": "In the reference determinant of CCSD(T), WS2⁺ at the neutral's structure is a mixture of spins (⟨S²⟩ is 0.97, against 0.75 for a pure doublet), which makes CCSD(T) and B2GP-PLYP-D3(BJ) less sure. The singlet of WS2 lies too close to its triplet to be sure of its spin.", "ωB97M-V": 8.29, "PBE0-D3(BJ)": 8.25, "r²SCAN-D4": 8.23, "B2GP-PLYP-D3(BJ)": 8.37, "CCSD(T)": 8.04}], "agreement": {"margin": 0.05, "all methods": {"on_each_member's_sign": {"agree": 3, "disagree": 0}, "on_each_pair's_order": {"agree": 3, "disagree": 0}}, "PBE0-D3(BJ) against ωB97M-V": {"on_each_member's_sign": {"agree": 3, "disagree": 0}, "on_each_pair's_order": {"agree": 3, "disagree": 0}, "mean_difference": -0.0833, "mean_absolute_difference_as_percent_of_the_mean_size": 1.0, "mean_absolute_difference_in_changes_between_members_as_percent_of_their_mean_size": 11.7}, "r²SCAN-D4 against ωB97M-V": {"on_each_member's_sign": {"agree": 3, "disagree": 0}, "on_each_pair's_order": {"agree": 3, "disagree": 0}, "mean_difference": -0.103, "mean_absolute_difference_as_percent_of_the_mean_size": 1.2, "mean_absolute_difference_in_changes_between_members_as_percent_of_their_mean_size": 16.7}, "B2GP-PLYP-D3(BJ) against ωB97M-V": {"on_each_member's_sign": {"agree": 3, "disagree": 0}, "on_each_pair's_order": {"agree": 3, "disagree": 0}, "mean_difference": -0.0567, "mean_absolute_difference_as_percent_of_the_mean_size": 1.3, "mean_absolute_difference_in_changes_between_members_as_percent_of_their_mean_size": 51.7}, "CCSD(T) against ωB97M-V": {"on_each_member's_sign": {"agree": 3, "disagree": 0}, "on_each_pair's_order": {"agree": 3, "disagree": 0}, "mean_difference": -0.227, "mean_absolute_difference_as_percent_of_the_mean_size": 2.7, "mean_absolute_difference_in_changes_between_members_as_percent_of_their_mean_size": 6.7}}}, {"quantity": "the adiabatic ionisation energy, in eV", "methods_and_checks": ["Single points in PySCF, in a triple-zeta basis with diffuse functions (quadruple zeta for CCSD(T)), on ωB97X-D3(BJ) structures, with a shared spin–orbit shift and, unless the value is vertical, zero-point energy. A member may never have been made. Each ion has the lowest form that any start reached. Other isomers weren't searched for, and may lie lower. The check that follows covers only the members that are marked as within it. On 23 measured adiabatic ionisation energies of transition metals' compounds (small oxides, carbonyls, Cp compounds and three monofluorides), ωB97M-V is off by a mean of 0.22 eV (2.9%), which passes the limit of 5% that was set beforehand, as do its trends."], "members": [{"member": "WO2", "note": "In ωB97M-V, WO2 is a mixture of spins (⟨S²⟩ is 0.44, against 0.00 for a pure singlet), and no energy is corrected for that.", "ωB97M-V": 8.83, "PBE0-D3(BJ)": 8.71, "r²SCAN-D4": 8.69, "B2GP-PLYP-D3(BJ)": 8.59, "CCSD(T)": 8.68}, {"member": "WOS", "note": "The methods disagree on the spin of WOS: the triplet is lower in PBE0-D3(BJ), by up to 0.05 eV. The relaxed WOS is taken as the singlet in every method. In ωB97M-V, WOS is a mixture of spins (⟨S²⟩ is 0.66, against 0.00 for a pure singlet), and no energy is corrected for that. Its own record has more doubts.", "ωB97M-V": 8.39, "PBE0-D3(BJ)": 8.29, "r²SCAN-D4": 8.32, "B2GP-PLYP-D3(BJ)": 8.32, "CCSD(T)": 8.22}, {"member": "WS2", "note": "The singlet of WS2 lies too close to its triplet to be sure of its spin. In the reference determinant of B2GP-PLYP-D3(BJ), WS2⁺ is a mixture of spins (⟨S²⟩ is 1.10, against 0.75 for a pure doublet), which makes B2GP-PLYP-D3(BJ) less sure.", "ωB97M-V": 8.11, "PBE0-D3(BJ)": 8.09, "r²SCAN-D4": 8.09, "B2GP-PLYP-D3(BJ)": 8.01, "CCSD(T)": 7.92}], "agreement": {"margin": 0.05, "all methods": {"on_each_member's_sign": {"agree": 3, "disagree": 0}, "on_each_pair's_order": {"agree": 3, "disagree": 0}}, "PBE0-D3(BJ) against ωB97M-V": {"on_each_member's_sign": {"agree": 3, "disagree": 0}, "on_each_pair's_order": {"agree": 3, "disagree": 0}, "mean_difference": -0.08, "mean_absolute_difference_as_percent_of_the_mean_size": 0.9, "mean_absolute_difference_in_changes_between_members_as_percent_of_their_mean_size": 13.9}, "r²SCAN-D4 against ωB97M-V": {"on_each_member's_sign": {"agree": 3, "disagree": 0}, "on_each_pair's_order": {"agree": 3, "disagree": 0}, "mean_difference": -0.0767, "mean_absolute_difference_as_percent_of_the_mean_size": 0.9, "mean_absolute_difference_in_changes_between_members_as_percent_of_their_mean_size": 16.7}, "B2GP-PLYP-D3(BJ) against ωB97M-V": {"on_each_member's_sign": {"agree": 3, "disagree": 0}, "on_each_pair's_order": {"agree": 3, "disagree": 0}, "mean_difference": -0.137, "mean_absolute_difference_as_percent_of_the_mean_size": 1.6, "mean_absolute_difference_in_changes_between_members_as_percent_of_their_mean_size": 23.6}, "CCSD(T) against ωB97M-V": {"on_each_member's_sign": {"agree": 3, "disagree": 0}, "on_each_pair's_order": {"agree": 3, "disagree": 0}, "mean_difference": -0.17, "mean_absolute_difference_as_percent_of_the_mean_size": 2.0, "mean_absolute_difference_in_changes_between_members_as_percent_of_their_mean_size": 5.6}}}, {"quantity": "the adiabatic electron affinity, in eV", "methods_and_checks": ["Single points in PySCF, in a triple-zeta basis with diffuse functions (quadruple zeta for CCSD(T)), on ωB97X-D3(BJ) structures, with a shared spin–orbit shift and, unless the value is vertical, zero-point energy. A member may never have been made. Each ion has the lowest form that any start reached. Other isomers weren't searched for, and may lie lower. The check that follows covers only the members that are marked as within it. On 36 measured adiabatic electron affinities of transition metals' compounds (mostly oxides and carbonyls, with only two halides), ωB97M-V is off by a mean of 0.20 eV (9.8%), which passes the limit of 12% that was set beforehand, as do its trends."], "members": [{"member": "WO2", "note": "It's within the check. In ωB97M-V, WO2 is a mixture of spins (⟨S²⟩ is 0.44, against 0.00 for a pure singlet), and no energy is corrected for that. In the reference determinant of CCSD(T), WO2⁻ is a mixture of spins (⟨S²⟩ is 1.09, against 0.75 for a pure doublet), which makes CCSD(T) and B2GP-PLYP-D3(BJ) less sure.", "ωB97M-V": 2.18, "PBE0-D3(BJ)": 2.09, "r²SCAN-D4": 2.1, "B2GP-PLYP-D3(BJ)": 1.96, "CCSD(T)": 2.07}, {"member": "WOS", "note": "The methods disagree on the spin of WOS: the triplet is lower in PBE0-D3(BJ), by up to 0.05 eV. The relaxed WOS is taken as the singlet in every method. In ωB97M-V, WOS is a mixture of spins (⟨S²⟩ is 0.66, against 0.00 for a pure singlet), and no energy is corrected for that.", "ωB97M-V": 2.36, "PBE0-D3(BJ)": 2.33, "r²SCAN-D4": 2.19, "B2GP-PLYP-D3(BJ)": 2.07, "CCSD(T)": 2.25}, {"member": "WS2", "note": "The singlet of WS2 lies too close to its triplet to be sure of its spin.", "ωB97M-V": 2.59, "PBE0-D3(BJ)": 2.51, "r²SCAN-D4": 2.41, "B2GP-PLYP-D3(BJ)": 2.29, "CCSD(T)": 2.49}], "agreement": {"margin": 0.05, "all methods": {"on_each_member's_sign": {"agree": 3, "disagree": 0}, "on_each_pair's_order": {"agree": 3, "disagree": 0}}, "PBE0-D3(BJ) against ωB97M-V": {"on_each_member's_sign": {"agree": 3, "disagree": 0}, "on_each_pair's_order": {"agree": 3, "disagree": 0}, "mean_difference": -0.0667, "mean_absolute_difference_as_percent_of_the_mean_size": 2.8, "mean_absolute_difference_in_changes_between_members_as_percent_of_their_mean_size": 14.6}, "r²SCAN-D4 against ωB97M-V": {"on_each_member's_sign": {"agree": 3, "disagree": 0}, "on_each_pair's_order": {"agree": 3, "disagree": 0}, "mean_difference": -0.143, "mean_absolute_difference_as_percent_of_the_mean_size": 6.0, "mean_absolute_difference_in_changes_between_members_as_percent_of_their_mean_size": 24.4}, "B2GP-PLYP-D3(BJ) against ωB97M-V": {"on_each_member's_sign": {"agree": 3, "disagree": 0}, "on_each_pair's_order": {"agree": 3, "disagree": 0}, "mean_difference": -0.27, "mean_absolute_difference_as_percent_of_the_mean_size": 11.4, "mean_absolute_difference_in_changes_between_members_as_percent_of_their_mean_size": 19.5}, "CCSD(T) against ωB97M-V": {"on_each_member's_sign": {"agree": 3, "disagree": 0}, "on_each_pair's_order": {"agree": 3, "disagree": 0}, "mean_difference": -0.107, "mean_absolute_difference_as_percent_of_the_mean_size": 4.5, "mean_absolute_difference_in_changes_between_members_as_percent_of_their_mean_size": 2.4}}}, {"quantity": "the peak of the total cross section for ionisation by electrons, in Å²", "methods_and_checks": ["The binary-encounter-Bethe (BEB) model, on PySCF's Hartree–Fock orbitals with its threshold moved to DFT's ionisation energy, or on G₀W₀'s levels from ωB97X-D3(BJ). Both have core potentials beyond Ne. On 1 measured peak cross section of a transition metal's compound, BEB on Hartree–Fock's levels is off by 0.30 Å² (2.0%), but that is too few to judge."], "members": [{"member": "WO2", "note": "In ωB97M-V, WO2 is a mixture of spins (⟨S²⟩ is 0.44, against 0.00 for a pure singlet), and no energy is corrected for that.", "BEB on Hartree–Fock's levels": 7.25, "BEB on G₀W₀'s levels": 8.22}, {"member": "WOS", "note": "The methods disagree on the spin of WOS: the triplet is lower in PBE0-D3(BJ), by up to 0.05 eV. The relaxed WOS is taken as the singlet in every method. In ωB97M-V, WOS is a mixture of spins (⟨S²⟩ is 0.66, against 0.00 for a pure singlet), and no energy is corrected for that.", "BEB on Hartree–Fock's levels": 10.0, "BEB on G₀W₀'s levels": 11.0}, {"member": "WS2", "note": "The singlet of WS2 lies too close to its triplet to be sure of its spin.", "BEB on Hartree–Fock's levels": 12.3, "BEB on G₀W₀'s levels": 14.1}], "agreement": {"BEB on G₀W₀'s levels against BEB on Hartree–Fock's levels": {"on_each_member's_sign": {"agree": 3, "disagree": 0}, "on_each_pair's_order": {"agree": 3, "disagree": 0}, "mean_difference": 1.26, "mean_absolute_difference_as_percent_of_the_mean_size": 12.8, "mean_absolute_difference_in_changes_between_members_as_percent_of_their_mean_size": 16.4}}}, {"quantity": "the mean static electronic polarisability, in Å³", "methods_and_checks": ["ωB97M-V without its VV10 term, in PySCF, with all electrons in x2c-TZVPPall and diffuse functions. The polarisability is the electronic part alone, from the dipole in small static fields. The check that follows covers only the members that are marked as within it. On 16 measured polarisabilities (of hydrides, halides, three metallocenes and OsO4), ωB97M-V is off by a mean of 0.31 Å³ (3.6%), which passes the limit of 6% that was set beforehand, as do its trends."], "members": [{"member": "WO2", "note": "In ωB97M-V, WO2 is a mixture of spins (⟨S²⟩ is 0.44, against 0.00 for a pure singlet), and no energy is corrected for that.", "ωB97M-V": 8.46}, {"member": "WOS", "note": "The methods disagree on the spin of WOS: the triplet is lower in PBE0-D3(BJ), by up to 0.05 eV. The relaxed WOS is taken as the singlet in every method. In ωB97M-V, WOS is a mixture of spins (⟨S²⟩ is 0.66, against 0.00 for a pure singlet), and no energy is corrected for that.", "ωB97M-V": 11.4}, {"member": "WS2", "note": "The singlet of WS2 lies too close to its triplet to be sure of its spin.", "ωB97M-V": 13.8}]}]}